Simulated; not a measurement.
{"formula": "V2Co2Au", "space_group": "P4/mbm", "property": "optical response and colour of a metal", "method": {"name": "r²SCAN", "program": "dft", "known_error": "In our tests on 21 metals, its reflectance near 633 nm missed the measured one by 4 percentage points in the median, but by 19 to 28 in copper, TiN and AuAl₂, and in an earlier test by 38 in VN."}, "notes": ["The spectrum is that of independent particles, without local fields or spin–orbit coupling. The free electrons' damping isn't calculated, but taken as 0.1 eV. The transitions between bands are smeared by 0.1 eV, and their lifetimes, which would smooth peaks and dips, are left out.", "A reflectance is a flat surface's at normal incidence, and the colour is that of its mirror reflection in daylight. They and ε are means over polarisations. The film is free-standing and has that mean ε, and the sunlight is AM1.5G. The sphere is far smaller than the wavelength, and a value for a range is a mean over photon energy.", "r²SCAN puts the filled d bands of Au too high, so any transitions from them begin too low, in a true metal by some tenths of an eV. These are the figures of the magnetic order that is given, and can change much with that order. The plasma energy and colour can be far off if the moments are false.", "The lowest plasmon is taken as the first energy at which ε₁ rises through zero with an ε₂ under 2, or under 5 if that zero is sharp. The strongest peak of energy loss can lie far higher. Over 8 eV ε₁ often grazes zero, so the plasmon can be many eV wide, and another zero could have counted. Its energy hasn't been tested against measurement.", "The remaining notes are on the crystal's structure and ground state.", "r²SCAN puts the magnetic metals Cr, Fe and Co too low in energy beside many of their compounds, so one that has been made can seem unstable, most of all where that element is among its competing phases.", "r²SCAN can give a metal moments that are too large, or that the real one lacks, and can choose the wrong order."], "values": {"unscreened_plasma_energy_of_free_electrons_eV": 2.87, "least_unscreened_plasma_energy_over_polarisations_eV": 2.35, "polarisation_of_plasmon_and_onset": "along c", "lowest_plasmon_eV": 11.5, "interband_onset_eV": null, "reflectance_percent": {"450 nm": 61, "550 nm": 59, "633 nm": 57, "650 nm": 58}, "permittivity_at_633_nm": {"ε1": 11, "ε2": 32}, "interband_ε2": {"0.5 eV": 70, "0.75 eV": 49, "1 eV": 39, "1.25 eV": 37, "1.5 eV": 34, "2 eV": 32, "3 eV": 29, "5 eV": 6.7}, "colour_CIELAB": {"L*": 81, "a*": -1, "b*": -2, "C*": 2}, "sunlight_absorbed_by_an_opaque_piece_percent": 40, "daylight_through_a_10_nm_film_percent": 12, "width_of_hyperbolic_range_eV": 0.0, "absorption_of_a_small_sphere_in_water_um2_per_um3": {"400 to 700 nm": 7.6, "700 to 1350 nm": 3.4}, "mean_interband_ε2_from_800_to_2500_nm": 44}, "structure": {"cell": {"a": 6.809, "c": 2.755}, "sites": [["V", "4g", 0.1635, 0.6635, 0], ["Co", "4h", 0.3697, 0.8697, 0.5], ["Au", "2b", 0, 0, 0.5]], "relaxed_in": "r²SCAN", "starting_structure": "a calculated one from the Alexandria database"}, "ground_state": {"method": "r²SCAN", "program": "dft", "energy_above_hull_meV_per_atom": 119, "magnetic_order": "antiferromagnetic"}, "notes_on_the_results": {"notes": ["The free electrons' plasma energy is 2.87 eV (2.3 across c and 3.7 along c). The plasmon is given for light polarised along c, where the crystal conducts best. That polarisation's ε₁ first rises through zero at 0.46 eV, but with an ε₂ of 82 that is too damped to count as a plasmon. The lowest zero that is sharp, or has little loss, is the plasmon at 11.50 eV.", "For light polarised along c, the ε₂ of the transitions between bands is already over 1 at 0.3 eV, the lowest energy that is looked at, so no onset is given. A clear window, in which it stays under 1 just above the plasmon, is looked for only where the plasmon lies under 5 eV.", "The absorption of a small sphere of it in water has no strong, clear peak between 0.5 and 5 eV, but rises to 70 μm² per μm³ by 5 eV. The sphere's plasmon needs ε₁ near −3.5 and a small ε₂.", "From 2.45 eV to 2.75 eV, ε₁ is negative for one polarisation and positive for another, and that is the widest of several such stretches. But to count as hyperbolic it has to be larger in size than ε₂ in both, and no such range is 0.05 eV wide. Within that stretch it comes nearest at 2.59 eV, where ε is 3.6 + 32i across c and −3.9 + 35i along c."]}, "run_times": {"this_property": ["r²SCAN single point with independent-particle optics (10 atoms, 650 k-points, 325-point k-mesh for the optics, 162 bands, k·p interpolation between the k-points, spin-polarised): 1.9 min on 16 vCPUs (Intel Xeon)."]}}